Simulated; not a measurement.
{"formula": "Sb6O13", "space_group": "Imm2", "property": "relaxed structure and formation energy", "method": {"name": "r²SCAN", "program": "our DFT code", "known_error": "On oxides and halides in our tests, it missed measured formation enthalpies by 0.07 eV per atom and volumes by 1% on average. Its competing phases and elements may have used any of our builds. Put on one zero, their energies agreed within 0.13 meV per atom in nine of ten, but about one magnetic run in fifty ended in another state."}, "notes": ["A learned potential took the relaxation's first steps, and DFT finished it. No distortion of lower symmetry was looked for, except any that an order of spins or orbitals brings, so the crystal may be unstable against one.", "The values with spin–orbit coupling rest on a further run, with no atom moved. All the others leave it out. In our tests on six compounds, our DFT code and VASP differed by 0.01 eV per atom on average in the coupling's effect on the formation energy.", "The hull is built from a list of measured and predicted phases of these elements, in the same method. Most of those were relaxed by a learned potential and then loosely by DFT, which in a few left the potential's cell as it was.", "A label such as Sb1 counts that element's sites, in the structure's order.", "The formation energy is relative to rhombohedral Sb and O₂ molecules.", "The relaxed crystal is itself among the listed phases, one from the Materials Project.", "The gap in r²SCAN is typically 20 to 30% too narrow, by our tests."], "caution": "Some of these results are doubtful; see the notes after them.", "values": {"formation_energy_eV_per_atom": -1.412, "energy_above_hull_meV_per_atom": 55, "cohesive_energy_eV_per_atom": 4.16, "band_gap_eV": 2.52, "gap_is_direct": false, "least_direct_gap_eV": 2.75, "density_g_per_cm3": 5.69, "volume_Å3_per_atom": 14.4, "magnetic_order": "none", "formation_energy_with_spin_orbit_eV_per_atom": -1.399, "band_gap_with_spin_orbit_eV": 2.53, "least_direct_gap_with_spin_orbit_eV": 2.75, "dimensions_of_bonding": 3, "is_polar": true, "nearest_neighbours_Å": {"Sb–O": 1.92}, "neighbours": {"Sb1": "7 O (1 at 1.93 and 6 at 2.39 to 2.78 Å)", "Sb2 and Sb3": "6 O at 1.92 to 2.02 Å [SbO₆ octahedron, angles 81 to 99°]", "O1": "4 Sb (2 at 1.99 and 2 at 2.44 Å, the nearest two 135° apart)", "O2, O3 and O5": "2 Sb at 1.93 to 1.94 Å (123 to 139° apart)", "O4": "4 Sb (2 at 1.92 and 2 at 2.78 Å, the nearest two 139° apart)", "O6": "3 Sb (1 at 1.99, 1 at 2.02 and 1 at 2.39 Å, the nearest two 133° apart)", "O7": "3 Sb (1 at 1.96, 1 at 2.00 and 1 at 2.58 Å, the nearest two 133° apart)"}, "shortest_distances_of_other_pairs_Å": {"Sb–Sb": 3.4}, "lowest_mixture_of_other_formulas": [{"formula": "SbO2", "space_group": "C2/c", "share_of_atoms": 0.632, "formation_energy_eV_per_atom": -1.499, "structure_is_from": "the Materials Project"}, {"formula": "Sb2O5", "space_group": "C2/c", "share_of_atoms": 0.368, "formation_energy_eV_per_atom": -1.415}], "energy_above_that_mixture_meV_per_atom": 55}, "measured": ["Measured on Sb6O13 (Fd-3m): formation enthalpy -2806.8 kJ/mol, or -1.5311 eV/atom (298 K).", "Measured on Sb6O13 (Fd-3m): formation enthalpy -2805.8 kJ/mol (298 K)."], "structure": {"cell": {"a": 7.235, "b": 7.259, "c": 10.422}, "sites": [["Sb", "4c", 0.2349, 0, 0], ["Sb", "4c", 0.25, 0, 0.4875], ["Sb", "4d", 0, 0.2528, 0.2416], ["O", "2a", 0, 0, 0.1686], ["O", "2a", 0, 0, 0.5546], ["O", "2a", 0, 0, 0.9115], ["O", "2b", 0, 0.5, 0.3063], ["O", "2b", 0, 0.5, 0.9224], ["O", "8e", 0.1908, 0.2884, 0.1069], ["O", "8e", 0.1959, 0.2081, 0.3678]], "relaxed_in": "r²SCAN", "before_relaxation": {"source": "a calculated one from the Materials Project", "space_group": "Imm2", "cell": {"a": 7.234, "b": 7.25, "c": 10.407}, "sites": [["Sb", "4c", 0.2357, 0, 0], ["Sb", "4c", 0.2501, 0, 0.4884], ["Sb", "4d", 0, 0.2527, 0.2423], ["O", "2a", 0, 0, 0.1692], ["O", "2a", 0, 0, 0.5559], ["O", "2a", 0, 0, 0.9116], ["O", "2b", 0, 0.5, 0.3082], ["O", "2b", 0, 0.5, 0.9222], ["O", "8e", 0.1909, 0.2883, 0.1077], ["O", "8e", 0.196, 0.209, 0.369]]}}, "notes_on_the_results": {"notes": ["Through its 7 O, Sb1 shares edges with 7 Sb, and a corner with 1 Sb. Through its 6 O, Sb2 shares edges with 2 Sb, and corners with 6 Sb (Sb–O–Sb 133 to 139°). Through its 6 O, Sb3 shares edges with 4 Sb, and corners with 6 Sb (Sb–O–Sb 133 to 139°).", "Another structure of this formula, one from the Materials Project in space group P2_1/m, lies 1 meV per atom above the crystal, which counts as a tie, and has nearly the same volume.", "No moments survive from a start with parallel spins.", "The band gap is indirect, from a point near k = (0, 0.6, 0) to Γ. The least direct gap lies at Γ. Here k is in the reciprocal axes of the conventional cell."]}, "run_times": {"relaxation_and_ground_state": ["The learned potential PET-MAD, first guess at the structure, which DFT may not use (19 atoms): 14 s on 4 vCPUs (Intel Xeon).", "Our DFT code, r²SCAN single point, 3 runs (19 atoms): from 9 s (3×3×3 k-mesh) to 79 s (48 k-points, spin-polarised) on 4 vCPUs, summing to 1.8 min.", "Our DFT code, r²SCAN relaxation (19 atoms, 48 k-points, 6 steps): 18 s on 4 vCPUs (Intel Xeon 6975P-C).", "Our DFT code, r²SCAN single point with band energies, 2 runs (19 atoms, 48 k-points): 19 s (bands at 17 k-points) and 35 s (bands at 64 k-points) on 4 vCPUs (Intel Xeon 6975P-C).", "Our DFT code, r²SCAN+SOC single point with band energies (19 atoms, 3×3×3 k-mesh, bands at 11 k-points): 41 s on 4 vCPUs (Intel Xeon 6975P-C).", "Together these used 16 vCPU-minutes."]}}